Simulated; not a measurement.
{"series": "Co in silicides, on a non-metal's site", "what_changes": "the host", "about": "These values are gathered from the members' own records, and the series may have further members that aren't given here. A pair of members is compared in the methods that have both. The methods disagree on it if two put it in opposite orders, each by more than any stated margin, and it's otherwise too close to tell if one is within that margin. Signs are counted likewise. A percentage is null where the mean size is within the margin. Agreement between methods doesn't show that they're right.", "quantities": [{"quantity": "the solution energy from the guest's element, with the replaced atom going to its own pure element, in eV", "methods_and_checks": [{"for": ["C49 TiSi₂ (Si site)", "TiSi (Si site)", "TiSi₂ (Si site)", "Ti₅Si₃ (Si site)", "NiSi (Si site)", "NiSi₂ (Si site)", "Ni₂Si (Si site)", "Ni₃Si (Si site)", "ZrSi₂ (Si site)", "NbSi₂ (Si site)", "MoSi₂ (Si site)", "Mo₃Si (Si site)", "CsCl-type RuSi (Si site)", "RhSi (Si site)", "Pd₂Si (Si site)", "TaSi₂ (Si site)", "WSi₂ (Si site)", "IrSi (Si site)"], "about": "Calculated in the DFT code at 0 K, at r²SCAN's structures, which began from a learned potential's search. The other methods are single points. These solution energies haven't been checked against measurements."}, {"for": ["VSi₂ (Si site)"], "about": "The other methods are single points. These solution energies haven't been checked against measurements."}], "members": [{"member": "C49 TiSi₂ (Si site)", "PBEsol": -0.13, "RPBE": -0.23, "optB86b-vdW": -0.19}, {"member": "TiSi (Si site)", "r²SCAN": 1.32, "PBEsol": 1.26, "RPBE": 1.03, "optB86b-vdW": 1.09}, {"member": "TiSi₂ (Si site)", "r²SCAN": 1.44, "PBEsol": 1.63, "RPBE": 1.31, "optB86b-vdW": 1.41}, {"member": "Ti₅Si₃ (Si site)", "r²SCAN": 2.22, "PBEsol": 2.04, "RPBE": 1.83, "optB86b-vdW": 1.86}, {"member": "VSi₂ (Si site)"}, {"member": "NiSi (Si site)", "PBEsol": 2.1, "RPBE": 1.61, "optB86b-vdW": 1.81}, {"member": "NiSi₂ (Si site)", "r²SCAN": -0.29, "PBEsol": -0.22, "RPBE": 0.01, "optB86b-vdW": -0.18}, {"member": "Ni₂Si (Si site)", "r²SCAN": 1.7, "PBEsol": 2.23, "RPBE": 1.83, "optB86b-vdW": 1.96}, {"member": "Ni₃Si (Si site)", "r²SCAN": 2.28, "PBEsol": 2.77, "RPBE": 2.28, "optB86b-vdW": 2.44}, {"member": "ZrSi₂ (Si site)", "r²SCAN": 0.66, "RPBE": 0.58, "optB86b-vdW": 0.64}, {"member": "NbSi₂ (Si site)", "r²SCAN": 1.44, "PBEsol": 1.59, "RPBE": 1.33, "optB86b-vdW": 1.39}, {"member": "MoSi₂ (Si site)", "note": "Its own record lists a doubt.", "r²SCAN": 1.96, "PBEsol": 2.35, "RPBE": 1.95, "optB86b-vdW": 2.08}, {"member": "Mo₃Si (Si site)", "r²SCAN": 1.68, "PBEsol": 1.62, "RPBE": 1.43, "optB86b-vdW": 1.42}, {"member": "CsCl-type RuSi (Si site)", "note": "Its own record lists a doubt.", "r²SCAN": 0.85, "RPBE": 1.16, "optB86b-vdW": 1.2}, {"member": "RhSi (Si site)", "r²SCAN": 2.75, "PBEsol": 3.23, "RPBE": 2.79, "optB86b-vdW": 2.97}, {"member": "Pd₂Si (Si site)", "r²SCAN": 2.05, "PBEsol": 3.01, "RPBE": 2.24, "optB86b-vdW": 2.62}, {"member": "TaSi₂ (Si site)", "r²SCAN": 1.0, "PBEsol": 1.05, "RPBE": 0.81, "optB86b-vdW": 0.86}, {"member": "WSi₂ (Si site)", "note": "Its own record lists a doubt.", "r²SCAN": 1.73, "PBEsol": 2.06, "RPBE": 1.71, "optB86b-vdW": 1.82}, {"member": "IrSi (Si site)", "r²SCAN": 2.77, "PBEsol": 3.13, "RPBE": 2.78, "optB86b-vdW": 2.92}]}, {"quantity": "the migration barrier of the guest and a vacancy as a pair, along the easiest direction, in eV"}, {"quantity": "the activation energy at a fixed concentration of vacancies, in eV"}, {"quantity": "the binding energy of the lowest pair of the guest and a vacancy, positive where they attract, in eV"}]}